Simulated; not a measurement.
{"formula": "La3Ga5SnO14", "space_group": "P321", "property": "point defect", "of": {"defect": "Mg on La's site"}, "method": {"name": "r²SCAN supercell at one k-point, searched from several starting structures in PBEsol, corrected for its size, and set against HSE06's band edges", "program": "VASP 6.6.1, with our DFT code for the band edges and the permittivity, and pydefect 0.10.1 for the correction", "known_error": "Twenty-four acceptors' levels were 0.26 eV from measured ones on average, and mostly too deep; formation energies were 0.5 eV off for Schottky and Frenkel pairs, nearly all in halides, and a like calculation of neutral oxygen vacancies was 0.8 eV off."}, "notes": ["Only the nearest neighbours are listed, so longer bonds may be left out.", "The remaining notes are on the crystal's structure and ground state.", "The gap in r²SCAN is typically 20 to 30% too narrow, by our tests."], "caution": "Some of these results are doubtful; see the notes after them.", "values": {"stable_charges": null, "transition_levels": null, "formation_energy_with_fermi_level_at_valence_band_top_eV": null, "formation_energy_with_fermi_level_in_mid_gap_eV": null}, "structure": {"cell": {"a": 8.281, "c": 5.167}, "sites": [["La", "3e", 0.4279, 0, 0], ["Ga", "2d", "1/3", "2/3", 0.4697], ["Ga", "3f", 0.7558, 0, 0.5], ["Sn", "1a", 0, 0, 0], ["O", "2d", "1/3", "2/3", 0.8191], ["O", "6g", 0.0828, 0.2266, 0.7585], ["O", "6g", 0.147, 0.6886, 0.3049]], "relaxed_in": "r²SCAN", "starting_structure": "a measured one from the Crystallography Open Database"}, "ground_state": {"method": "r²SCAN", "program": "our DFT code", "energy_above_hull_meV_per_atom": 0, "magnetic_order": "none"}, "notes_on_the_results": {"notes": ["By its imaginary polar vibration the perfect crystal would distort at 0 K, and these numbers are for the undistorted form.", "Charges from +3 to −1 were calculated, in a supercell of 69 atoms whose images lie 9.8 Å apart. There, at one mean-value k-point, away from Γ, VASP relaxed 18 defect structures with PBEsol, and then, with r²SCAN, the best at each charge that the defect held. A relaxation stops, often at its first step in the second functional, once it is predicted to gain under 4 meV more in the first or 8 meV in the second, and that gain is counted. One that runs out of steps may have up to 50 meV left. The size correction (after Kumagai and Oba) uses a static permittivity taken as 19 to 112 by axis. In our DFT code's perturbation theory with r²SCAN a polar vibration is imaginary, at 20i cm⁻¹, so the crystal has no static permittivity of its own, and that vibration is taken as real and very soft.", "The band edges are HSE06's, by our DFT code, 5.2 eV apart. Aligned by the mean electrostatic potential, HSE06's valence-band top lies 0.77 eV below r²SCAN's, and its conduction-band bottom 0.30 eV above r²SCAN's, whose gap is 4.11 eV with the supercell's settings. These values leave out spin–orbit coupling, which hardly changes the ground state's gap. Unless it is said below, a deep level stays put while those edges move, so its depth changes by that edge's shift.", "The defect's levels aren't settled, since at a charge of +3 the whole cell rearranged. Started from the same rearrangement, the perfect supercell gains nothing that matters in PBEsol, so the rearrangement is the defect's own, and reaches too far for this cell.", "The study goes on without counting those runs of the defect, so none of the numbers below is settled. That leaves no calculated state at a charge of +3, though one there may be stable. It may lie far lower, so any formation energy below may be far too high, and any charge beyond those that were calculated is a guess. As the Fermi level rises through the gap, the defect's charge goes from +2 to 0, then −1. (+2/0) isn't settled: it comes out 0.74 eV above the valence-band top and 4.44 eV below the conduction-band bottom, but would move towards the trapped hole's level by as much as that one is too deep, divided by its change of charge. The crossing (+2/−1) doesn't depend on that, and lies 0.96 eV above the valence-band top. (0/−1) lies 1.40 eV above the valence-band top and 3.77 eV below the conduction-band bottom: its hole traps itself on a single O (one with 1 Ga, 1 Mg and 1 Sn neighbours). That comes from the closed shell's own orbital, counted from the band edge, which avoids the self-interaction that spreads such a carrier. This level moves with that edge, so HSE06's shift is no part of its depth. A missing state could only deepen the acceptor level.", "At a charge of −1, it has 5 O at 2.08 to 2.44 Å, where La had 8 O at 2.44 to 2.92 Å (of which 3 O are now 2.70 to 4.03 Å away), and lies 0.7 Å off the site. At a charge of +2, with one unpaired electron and 79% of the atoms' spin on two O, it has 6 O at 1.98 to 3.01 Å, where La had 8 O at 2.44 to 2.92 Å (of which 2 O are now 3.06 to 3.99 Å away), and lies 0.8 Å off the site, and one O atom has moved 1.7 Å off its site, and two O have formed a bond of 1.36 Å. At a charge of 0 the defect has the trapped hole. 81% of its orbital is on one O. The O's bond to Ga, of 1.86 Å, lengthens by 0.09 Å, its bond to Sn, of 2.05 Å, lengthens by 0.13 Å, and its bond to Mg, of 2.44 Å, lengthens by 0.21 Å.", "Formation energy, not settled: 1.96 eV with the Fermi level in mid-gap (1.67 eV at the valence-band top and −0.63 eV at the conduction-band bottom), under the conditions of growth that favour the defect most, with chemical potentials, counted from the elements at 0 K, of −5.21 eV for Mg and −8.01 eV for La, in equilibrium with O₂ gas at 1000 K and 1 bar, solid Ga₂O₃ from the Materials Project, solid La₂Sn₂O₇ from the Materials Project and solid MgGa₂O₄ from OQMD. Where the energy is below zero, the defect would form until it had moved the Fermi level.", "At a charge of 0 the defect can capture an electron from the conduction-band bottom, which frees 3.77 eV. Its luminescence isn't settled, since its levels aren't, so these numbers are only for information. The atoms then move, by 5.7 amu^½ Å in mass-weighted distance, and give 1.27 eV to phonons, so the emission peaks at 2.51 eV. Of that relaxation, 0.40 eV is the correction for the cell's size, mostly for the ions' polarisation beyond it. The motion and its forces are only those within the cell. By the forces that set off that motion, the phonons' mean energy is 51 meV, and so the Huang–Rhys factor is 25. That makes the band 0.60 eV wide at half its height in the cold, and 0.69 eV at 300 K. The two states' parabolas cross 1.2 eV up, which is the classical barrier to capture without light. Any error in HSE06's gap passes into these energies.", "At a charge of +3 at least one starting structure didn't settle, or rearranged the whole cell, and is left out.", "These further numbers aren't settled. A state at a charge of +3 isn't counted, since the whole cell rearranged. If it is counted, then by r²SCAN's own states, at +3, +2, +1, 0 and −1, without the trapped one, (+3/0) lies 0.99 eV above the valence-band top."]}, "run_times": {"this_property": ["Our DFT code, r²SCAN single point (23 atoms, 36 k-points): 14 s on 4 vCPUs (AMD EPYC).", "Our DFT code, HSE06 single point with band energies (23 atoms, 36 k-points, bands at 1 k-point): 1.8 min on 16 vCPUs (AMD EPYC).", "Our DFT code, r²SCAN single point with band energies (23 atoms, 72 k-points, bands at 4 k-points): 20 s on 4 vCPUs (AMD EPYC).", "Our DFT code, r²SCAN DFPT Γ-point phonons, permittivity and Born charges with their ground state (23 atoms, 36 k-points, further k-points of its own for the field's response): 80 s on 16 vCPUs (AMD EPYC).", "pydefect, finite-size charge corrections, 34 runs: 2 to 4 s each on 4 vCPUs, summing to 1.7 min.", "Its runs, timed or not, include those on the perfect crystal, and any on an element, but not those behind its hull of competing phases."]}}